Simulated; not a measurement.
{"formula": "SnTaNbO6", "space_group": "Cm", "property": "dielectric response", "method": {"name": "r²SCAN perturbation theory, at 0 K", "program": "dft"}, "notes": ["The indices and the reflectance, at normal incidence, hold well below the gap and above the vibrations, and the polarisability is by Clausius and Mossotti's relation. A single permittivity is a mean over directions, and the single index and the reflectance follow from the mean electronic permittivity. The principal indices are listed lowest first, and the birefringence is their spread.", "Tensors have x along a and y in the plane of a and b, and a Born tensor is that of the atom at its site's listed position, with a row for each direction of the field. An element's sites are numbered in the structure's order.", "The listed frequencies are harmonic, at Γ and transverse, with each degenerate set given once, and a negative one is imaginary. Stability away from Γ wasn't calculated.", "The values leave out spin–orbit coupling.", "The remaining notes are on the crystal's structure and ground state.", "The gap in r²SCAN is typically 20 to 30% too narrow, by our tests."], "caution": "Some of these results are doubtful; see the notes after them.", "structure": {"cell": {"a": 9.937, "b": 3.839, "c": 7.643, "beta": 113.42}, "sites": [["Sn", "2a", 0, 0, 0], ["Ta", "2a", 0.1856, 0, 0.6486], ["Nb", "2a", 0.8271, 0, 0.4028], ["O", "2a", 0.0358, 0, 0.7371], ["O", "2a", 0.3076, 0, 0.4664], ["O", "2a", 0.3534, 0, 0.8748], ["O", "2a", 0.7009, 0, 0.1607], ["O", "2a", 0.7088, 0, 0.5972], ["O", "2a", 1.0049, 0, 0.3827]], "relaxed_in": "r²SCAN", "starting_structure": "a calculated one, made by putting other elements into a structure from the Materials Project or the Crystallography Open Database and relaxing it with the learned potential PET-OMat"}, "values": {"static_permittivity": null, "electronic_permittivity": 4.79, "ionic_permittivity": null, "refractive_index": 2.19, "principal_refractive_indices": [2.084, 2.164, 2.312], "birefringence": 0.228, "reflectance_below_the_gap": 0.139, "electronic_polarisability_Å3_per_formula_unit": 17.8, "static_permittivity_tensor": null, "electronic_permittivity_tensor": [[4.92, 0, 0.5], [0, 4.68, 0], [0.5, 0, 4.77]], "born_charges_e": [{"site": "Sn", "mean": 3.55, "tensor": [[2.92, 0, -0.44], [0, 3.85, 0], [0.29, 0, 3.88]]}, {"site": "Ta", "mean": 6.57, "tensor": [[7.34, 0, 2.11], [0, 6.44, 0], [0.3, 0, 5.93]]}, {"site": "Nb", "mean": 5.44, "tensor": [[5.53, 0, 0.99], [0, 5.89, 0], [0.75, 0, 4.92]]}, {"site": "O1", "mean": -2.49, "tensor": [[-3.9, 0, 1.26], [0, -0.83, 0], [1.13, 0, -2.74]]}, {"site": "O2", "mean": -2.69, "tensor": [[-1.81, 0, 0.58], [0, -4.73, 0], [0.83, 0, -1.52]]}, {"site": "O3", "mean": -2.79, "tensor": [[-2.45, 0, -2.36], [0, -2.89, 0], [-1.72, 0, -3.04]]}, {"site": "O4", "mean": -2.28, "tensor": [[-1.63, 0, -1.61], [0, -1.77, 0], [-1.41, 0, -3.45]]}, {"site": "O5", "mean": -2.77, "tensor": [[-1.78, 0, 0.24], [0, -4.95, 0], [0.71, 0, -1.59]]}, {"site": "O6", "mean": -2.54, "tensor": [[-4.23, 0, -0.78], [0, -0.99, 0], [-0.89, 0, -2.39]]}], "infrared_active_frequencies_cm-1": [-68, 91, 107, 119, 148, 170, 182, 188, 201, 246, 249, 276, 279, 294, 367, 422, 493, 503, 512, 614, 676, 721, 798, 850], "permittivity_that_each_adds": null, "other_optical_frequencies_cm-1": [], "highest_polar_longitudinal_frequency_cm-1": 883}, "ground_state": {"method": "r²SCAN", "program": "dft", "energy_above_hull_meV_per_atom": 86, "magnetic_order": "none"}, "notes_on_the_results": {"notes": ["Light that passes straight through the layers has indices of 2.164 and 2.206, which differ by 0.042.", "The static permittivity is too unsure to count as a result. A vibration at Γ is imaginary, at 68i cm⁻¹, so in r²SCAN the crystal would distort, unless zero-point motion or heat holds it. The ions' response holds only at a minimum. Moving the atoms along the vibration at 68i cm⁻¹ would lower the space group to P1. From the electrons and the real vibrations alone, the static permittivity would be 22.0 along b, and from 11.8 to 29.7 in the plane of a and c, with a mean of 21.2. That leaves out a polar vibration that came out imaginary or at zero, so a real crystal's value may be far higher for a field along that vibration's dipole.", "The lowest optical vibration's kinetic energy is 68% Sn and 20% O, and the highest one's 89% O and 11% Nb."], "on_the_method": {"known_error": "In our tests against measurements, in r²SCAN, electronic permittivities under 5, in transition metals' compounds, were typically 10% off (4 crystals)."}}, "run_times": {"this_property": ["r²SCAN DFPT Γ-point phonons, permittivity and Born charges with their ground state (9 atoms, 120 k-points, further k-points of its own for the field's response): 31 s on 16 vCPUs (Intel Xeon)."]}}